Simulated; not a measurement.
{"series": "Responses to fields and strains: Al0.67Sc0.33N with n Y on cation sites, in a cell of 48 formula units, as a film at +1% strain", "what_changes": "the number n", "about": "These values are gathered from the members' own records, and the series may have further members that aren't given here. A pair of members is compared in the methods that have both. The methods disagree on it if two put it in opposite orders, each by more than any stated margin, and it's otherwise too close to tell if one is within that margin. Signs are counted likewise. A percentage is null where the mean size is within the margin. Agreement between methods doesn't show that they're right.", "quantities": [{"quantity": "the wurtzite phase's static permittivity along c", "methods_and_checks": ["DFT, for one domain at 0 K, from structures that the learned potential PET-MAD proposed. Each functional has its own relaxations. Against measurements, the static permittivity of stress-free cells in r²SCAN+rVV10 had errors of −35 to +15% (9 values) in AlN and its alloys."], "members": [{"member": "n = 0 (Al32Sc16N48)", "r²SCAN+rVV10": 13.83, "r²SCAN": 13.76, "PBEsol": 15.02, "LDA": 14.93}, {"member": "n = 4 (Al28Sc16Y4N48)", "r²SCAN+rVV10": 14.85, "r²SCAN": 14.8, "PBEsol": 16.2, "LDA": 16.04}, {"member": "n = 8 (Al24Sc16Y8N48)", "r²SCAN+rVV10": 17.03, "r²SCAN": 16.85, "PBEsol": 18.89, "LDA": 18.92}], "agreement": {"margin": 0.05, "all methods": {"on_each_member's_sign": {"agree": 3, "disagree": 0}, "on_each_pair's_order": {"agree": 3, "disagree": 0}}, "r²SCAN against r²SCAN+rVV10": {"on_each_member's_sign": {"agree": 3, "disagree": 0}, "on_each_pair's_order": {"agree": 3, "disagree": 0}, "mean_difference": -0.1, "mean_absolute_difference_as_percent_of_the_mean_size": 0.7, "mean_absolute_difference_in_changes_between_members_as_percent_of_their_mean_size": 4.1}, "PBEsol against r²SCAN+rVV10": {"on_each_member's_sign": {"agree": 3, "disagree": 0}, "on_each_pair's_order": {"agree": 3, "disagree": 0}, "mean_difference": 1.47, "mean_absolute_difference_as_percent_of_the_mean_size": 9.6, "mean_absolute_difference_in_changes_between_members_as_percent_of_their_mean_size": 20.9}, "LDA against r²SCAN+rVV10": {"on_each_member's_sign": {"agree": 3, "disagree": 0}, "on_each_pair's_order": {"agree": 3, "disagree": 0}, "mean_difference": 1.39, "mean_absolute_difference_as_percent_of_the_mean_size": 9.1, "mean_absolute_difference_in_changes_between_members_as_percent_of_their_mean_size": 24.7}}}, {"quantity": "the wurtzite phase's e33, in C/m²", "methods_and_checks": ["DFT, for one domain at 0 K, from structures that the learned potential PET-MAD proposed. Each functional has its own relaxations. Against measurements, the constants e of stress-free cells in r²SCAN+rVV10 had errors of −13 to +24% (14 values) in AlN and its alloys."], "members": [{"member": "n = 0 (Al32Sc16N48)", "r²SCAN+rVV10": 2.9, "r²SCAN": 2.79, "PBEsol": 3.13, "LDA": 3.32}, {"member": "n = 4 (Al28Sc16Y4N48)", "r²SCAN+rVV10": 2.94, "r²SCAN": 2.84, "PBEsol": 3.19, "LDA": 3.36}, {"member": "n = 8 (Al24Sc16Y8N48)", "r²SCAN+rVV10": 3.24, "r²SCAN": 3.12, "PBEsol": 3.57, "LDA": 3.75}], "agreement": {"margin": 0.015, "all methods": {"on_each_member's_sign": {"agree": 3, "disagree": 0}, "on_each_pair's_order": {"agree": 3, "disagree": 0}}, "r²SCAN against r²SCAN+rVV10": {"on_each_member's_sign": {"agree": 3, "disagree": 0}, "on_each_pair's_order": {"agree": 3, "disagree": 0}, "mean_difference": -0.11, "mean_absolute_difference_as_percent_of_the_mean_size": 3.6, "mean_absolute_difference_in_changes_between_members_as_percent_of_their_mean_size": 5.9}, "PBEsol against r²SCAN+rVV10": {"on_each_member's_sign": {"agree": 3, "disagree": 0}, "on_each_pair's_order": {"agree": 3, "disagree": 0}, "mean_difference": 0.27, "mean_absolute_difference_as_percent_of_the_mean_size": 8.9, "mean_absolute_difference_in_changes_between_members_as_percent_of_their_mean_size": 29.4}, "LDA against r²SCAN+rVV10": {"on_each_member's_sign": {"agree": 3, "disagree": 0}, "on_each_pair's_order": {"agree": 3, "disagree": 0}, "mean_difference": 0.45, "mean_absolute_difference_as_percent_of_the_mean_size": 14.9, "mean_absolute_difference_in_changes_between_members_as_percent_of_their_mean_size": 26.5}}}, {"quantity": "the wurtzite phase's d33 with its plane clamped, in pm/V", "methods_and_checks": ["DFT, for one domain at 0 K, from structures that the learned potential PET-MAD proposed. Each functional has its own relaxations. Against measurements, the constants d of stress-free cells in r²SCAN+rVV10 had errors of −22 to +28% (9 values) in AlN and its alloys."], "members": [{"member": "n = 0 (Al32Sc16N48)", "r²SCAN+rVV10": 15.72, "r²SCAN": 14.8, "PBEsol": 19.6, "LDA": 20.62}, {"member": "n = 4 (Al28Sc16Y4N48)", "r²SCAN+rVV10": 16.89, "r²SCAN": 16.05, "PBEsol": 21.17, "LDA": 21.79}, {"member": "n = 8 (Al24Sc16Y8N48)", "r²SCAN+rVV10": 20.75, "r²SCAN": 19.73, "PBEsol": 26.32, "LDA": 26.6}], "agreement": {"margin": 0.05, "all methods": {"on_each_member's_sign": {"agree": 3, "disagree": 0}, "on_each_pair's_order": {"agree": 3, "disagree": 0}}, "r²SCAN against r²SCAN+rVV10": {"on_each_member's_sign": {"agree": 3, "disagree": 0}, "on_each_pair's_order": {"agree": 3, "disagree": 0}, "mean_difference": -0.927, "mean_absolute_difference_as_percent_of_the_mean_size": 5.2, "mean_absolute_difference_in_changes_between_members_as_percent_of_their_mean_size": 3.6}, "PBEsol against r²SCAN+rVV10": {"on_each_member's_sign": {"agree": 3, "disagree": 0}, "on_each_pair's_order": {"agree": 3, "disagree": 0}, "mean_difference": 4.58, "mean_absolute_difference_as_percent_of_the_mean_size": 25.7, "mean_absolute_difference_in_changes_between_members_as_percent_of_their_mean_size": 33.6}, "LDA against r²SCAN+rVV10": {"on_each_member's_sign": {"agree": 3, "disagree": 0}, "on_each_pair's_order": {"agree": 3, "disagree": 0}, "mean_difference": 5.22, "mean_absolute_difference_as_percent_of_the_mean_size": 29.3, "mean_absolute_difference_in_changes_between_members_as_percent_of_their_mean_size": 18.9}}}, {"quantity": "the wurtzite phase's thickness coupling kt², in %", "methods_and_checks": ["DFT, for one domain at 0 K, from structures that the learned potential PET-MAD proposed. Each functional has its own relaxations. Against measurements, the coupling of stress-free cells in r²SCAN+rVV10 had errors of −4 to +94% (7 values) in AlN and its alloys."], "members": [{"member": "n = 0 (Al32Sc16N48)", "r²SCAN+rVV10": 27.1, "r²SCAN": 25.3, "PBEsol": 31.5, "LDA": 34.1}, {"member": "n = 4 (Al28Sc16Y4N48)", "r²SCAN+rVV10": 27.4, "r²SCAN": 25.8, "PBEsol": 32.0, "LDA": 34.0}, {"member": "n = 8 (Al24Sc16Y8N48)", "r²SCAN+rVV10": 30.9, "r²SCAN": 29.2, "PBEsol": 35.9, "LDA": 37.3}], "agreement": {"margin": 0.15, "all methods": {"on_each_member's_sign": {"agree": 3, "disagree": 0}, "on_each_pair's_order": {"agree": 2, "disagree": 0, "too_close_to_tell": 1}}, "r²SCAN against r²SCAN+rVV10": {"on_each_member's_sign": {"agree": 3, "disagree": 0}, "on_each_pair's_order": {"agree": 3, "disagree": 0}, "mean_difference": -1.7, "mean_absolute_difference_as_percent_of_the_mean_size": 6.0, "mean_absolute_difference_in_changes_between_members_as_percent_of_their_mean_size": 5.3}, "PBEsol against r²SCAN+rVV10": {"on_each_member's_sign": {"agree": 3, "disagree": 0}, "on_each_pair's_order": {"agree": 3, "disagree": 0}, "mean_difference": 4.67, "mean_absolute_difference_as_percent_of_the_mean_size": 16.4, "mean_absolute_difference_in_changes_between_members_as_percent_of_their_mean_size": 15.8}, "LDA against r²SCAN+rVV10": {"on_each_member's_sign": {"agree": 3, "disagree": 0}, "on_each_pair's_order": {"agree": 2, "disagree": 0, "too_close_to_tell": 1}, "mean_difference": 6.67, "mean_absolute_difference_as_percent_of_the_mean_size": 23.4, "mean_absolute_difference_in_changes_between_members_as_percent_of_their_mean_size": 15.8}}}, {"quantity": "the wurtzite phase's C33, in GPa", "methods_and_checks": ["DFT, for one domain at 0 K, from structures that the learned potential PET-MAD proposed. Each functional has its own relaxations. Against measurements, the stiffness of stress-free cells in r²SCAN+rVV10 had errors of −16 to +14% (19 values) in AlN and its alloys."], "members": [{"member": "n = 0 (Al32Sc16N48)", "r²SCAN+rVV10": 185.0, "r²SCAN": 188.0, "PBEsol": 160.0, "LDA": 161.0}, {"member": "n = 4 (Al28Sc16Y4N48)", "r²SCAN+rVV10": 174.0, "r²SCAN": 177.0, "PBEsol": 151.0, "LDA": 154.0}, {"member": "n = 8 (Al24Sc16Y8N48)", "r²SCAN+rVV10": 156.0, "r²SCAN": 158.0, "PBEsol": 135.0, "LDA": 141.0}], "agreement": {"margin": 1.5, "all methods": {"on_each_member's_sign": {"agree": 3, "disagree": 0}, "on_each_pair's_order": {"agree": 3, "disagree": 0}}, "r²SCAN against r²SCAN+rVV10": {"on_each_member's_sign": {"agree": 3, "disagree": 0}, "on_each_pair's_order": {"agree": 3, "disagree": 0}, "mean_difference": 2.67, "mean_absolute_difference_as_percent_of_the_mean_size": 1.6, "mean_absolute_difference_in_changes_between_members_as_percent_of_their_mean_size": 3.4}, "PBEsol against r²SCAN+rVV10": {"on_each_member's_sign": {"agree": 3, "disagree": 0}, "on_each_pair's_order": {"agree": 3, "disagree": 0}, "mean_difference": -23.0, "mean_absolute_difference_as_percent_of_the_mean_size": 13.4, "mean_absolute_difference_in_changes_between_members_as_percent_of_their_mean_size": 13.8}, "LDA against r²SCAN+rVV10": {"on_each_member's_sign": {"agree": 3, "disagree": 0}, "on_each_pair's_order": {"agree": 3, "disagree": 0}, "mean_difference": -19.7, "mean_absolute_difference_as_percent_of_the_mean_size": 11.5, "mean_absolute_difference_in_changes_between_members_as_percent_of_their_mean_size": 31.0}}}]}